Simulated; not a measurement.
{"formula": "Ti3Bi", "space_group": "Pm-3n", "property": "relaxed structure and formation energy", "method": {"name": "r²SCAN", "program": "dft", "known_error": "On compounds other than oxides and halides in our tests, it missed measured formation enthalpies by 0.06 eV per atom and volumes by 1.6% on average. Its competing phases and elements may have used any of our builds. Put on one zero, their energies agreed within 0.13 meV per atom in nine of ten, but about one magnetic run in fifty ended in another state."}, "notes": ["A learned potential took the relaxation's first steps, and DFT finished it. No distortion of lower symmetry was looked for, except any that an order of spins or orbitals brings, so the crystal may be unstable against one.", "The values with spin–orbit coupling rest on a further run, with no atom moved and the spins started along c. All the others leave it out. In our tests on four compounds of Pb, formation energies lay 0.12 eV per atom below measured enthalpies on average without the coupling, and 0.03 below with it.", "The hull is built from a list of measured and predicted phases of these elements, in the same method. Most of those were relaxed by a learned potential and then loosely by DFT, which in a few left the potential's cell as it was.", "In our tests the cohesive energies of 22 transition metals missed by 0.4 eV per atom on average, and a compound carries its elements' errors in proportion.", "Without spin–orbit coupling, which lowers free atoms of Tl, Pb, Bi and Po, the cohesive energy is too high.", "The states at the Fermi level are averaged over about 0.1 eV.", "The formation energy is relative to ω-Ti (lower in r²SCAN than its usual form) and rhombohedral Bi.", "r²SCAN can give a metal moments that are too large, or that the real one lacks, and can choose the wrong order."], "structure": {"cell": {"a": 5.312}, "sites": [["Ti", "6c", 0.25, 0, 0.5], ["Bi", "2a", 0, 0, 0]], "relaxed_in": "r²SCAN", "before_relaxation": {"source": "a calculated one from the Alexandria database", "space_group": "Pm-3n", "cell": {"a": 5.309}, "sites": [["Ti", "6c", 0.25, 0, 0.5], ["Bi", "2a", 0, 0, 0]]}}, "values": {"formation_energy_eV_per_atom": -0.185, "energy_above_hull_meV_per_atom": 2, "cohesive_energy_eV_per_atom": 4.27, "band_gap_eV": 0.0, "states_at_fermi_level_per_eV_per_atom": 0.52, "unenhanced_sommerfeld_coefficient_mJ_per_K2_per_mol_of_atoms": 1.24, "density_g_per_cm3": 7.81, "volume_Å3_per_atom": 18.73, "magnetic_order": "ferromagnetic", "kind_of_order_is_decided_in_this_method": true, "net_moment_μB_per_formula_unit": 2.63, "formation_energy_with_spin_orbit_eV_per_atom": -0.151, "band_gap_with_spin_orbit_eV": 0.0, "states_at_fermi_level_with_spin_orbit_per_eV_per_atom": 0.52, "dimensions_of_bonding": 3, "is_polar": false, "nearest_neighbours_Å": {"Ti–Ti": 2.66, "Ti–Bi": 2.97}, "neighbours": {"Ti": "10 Ti (2 at 2.66 and 8 at 3.25 Å) and 4 Bi at 2.97 Å", "Bi": "12 Ti at 2.97 Å [icosahedron]"}, "lowest_mixture_of_other_formulas": [{"formula": "Ti2Bi", "space_group": "I4/mmm", "share_of_atoms": 0.75, "formation_energy_eV_per_atom": -0.248, "structure_is_from": "the Materials Project"}, {"formula": "Ti", "share_of_atoms": 0.25}], "energy_above_that_mixture_meV_per_atom": 2}, "measured": ["Measured on Ti3Bi (phase not stated): band gap 0 eV (a metal, no gap)."], "notes_on_the_results": {"notes": ["Another structure of this formula, one from our own calculations in space group C2/m, lies 4 meV per atom below the crystal, which counts as a tie, and has nearly the same volume.", "The relaxed crystal is itself among the listed phases, one built by analogy with a form of Ti₃Sb."]}, "run_times": {"relaxation_and_ground_state": ["The learned potential PET-MAD, first guess at the structure, which DFT may not use (8 atoms): 12 s on 4 vCPUs (AMD EPYC).", "r²SCAN single point, 5 runs (8 atoms): from 6 s (500 k-points, light settings) to 17 s (686 k-points, spin-polarised) on 4 vCPUs (AMD EPYC), summing to 52 s.", "r²SCAN single point, 4 runs (16 atoms, spin-polarised, light settings): from 13 s (6×6×6 k-mesh) to 23 s (250 k-points) on 16 vCPUs (AMD EPYC), summing to 65 s.", "r²SCAN relaxation (8 atoms, 256 k-points, spin-polarised, 4 steps): 14 s on 4 vCPUs (AMD EPYC).", "r²SCAN relaxation (16 atoms, 175 k-points, spin-polarised, 6 steps): 30 s on 16 vCPUs (AMD EPYC).", "r²SCAN single point, 2 runs (8 atoms, 500 k-points, spin-polarised, light settings): 1.7 to 5.4 min each on 4 vCPUs (AMD EPYC).", "r²SCAN single point (8 atoms, 500 k-points, spin-polarised, light settings): 2.8 min on 16 vCPUs (AMD EPYC).", "r²SCAN relaxation, with its SCF unconverged (8 atoms, 256 k-points, spin-polarised, 1 step): 1.9 min on 16 vCPUs (AMD EPYC).", "r²SCAN relaxation (8 atoms, 256 k-points, spin-polarised, 2 steps): 2.1 min on 16 vCPUs (AMD EPYC).", "r²SCAN single point (8 atoms, 864 k-points, spin-polarised): 18 s on 4 vCPUs (AMD EPYC).", "r²SCAN single point (16 atoms, 432 k-points, spin-polarised): 50 s on 16 vCPUs (AMD EPYC).", "r²SCAN single point with band energies (8 atoms, 864 k-points, bands at 68 k-points, spin-polarised): 10 s on 16 vCPUs (AMD EPYC).", "r²SCAN single point with density of states (8 atoms, 128 k-points, 1,024-point k-mesh for the density of states, spin-polarised): 18 s on 4 vCPUs (AMD EPYC).", "r²SCAN+SOC single point with density of states (8 atoms, 128 k-points, 1,024-point k-mesh for the density of states): 21 s on 16 vCPUs (AMD EPYC).", "Together these used 3.2 vCPU-hours."]}}